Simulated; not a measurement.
{"formula": "YCrMnSi2", "space_group": "I-4m2", "property": "electric field gradients and quadrupole couplings", "method": {"name": "r²SCAN", "program": "dft", "known_error": "In our tests on 74 crystals, none a known magnet or with a U, 83 quadrupole couplings lay typically 10% from the measured ones, but small ones can be far off, and in four salts with nearly degenerate d orbitals Fe's Mössbauer splittings were mostly 1.6 to 3 times too large."}, "notes": ["The gradients are for atoms at rest. Vzz is the tensor's principal value of largest size. A coupling is the size of eQVzz/h, for the isotope's tabulated quadrupole moment Q (Stone, IAEA, INDC(NDS)-0833, 2021).", "The gradients are those of the magnetic state, whose order, uneven filling of the orbitals or slight distortion can give a site a gradient or an asymmetry that the structure's symmetry forbids. Where it makes a site's atoms differ, the largest is given. An NQR line leaves out the hyperfine field of that order, which would split it.", "The remaining notes are on the crystal's structure and ground state.", "r²SCAN can give a metal moments that are too large, or that the real one lacks, and can choose the wrong order."], "caution": "Some of these results are doubtful; see the notes after them.", "values": {"sites": {"Y": {"Vzz_1e21_V_per_m2": -1.9, "asymmetry": 0.0}, "Cr": {"Vzz_1e21_V_per_m2": 1.95, "asymmetry": 0.0, "isotope": "53Cr", "quadrupole_coupling_size_MHz": 7.07, "highest_NQR_line_MHz": 3.53}, "Mn": {"Vzz_1e21_V_per_m2": 2.6, "asymmetry": 0.0, "Vzz_axis": "along c", "isotope": "55Mn", "quadrupole_coupling_size_MHz": 20.7, "highest_NQR_line_MHz": 6.22}, "Si": {"Vzz_1e21_V_per_m2": 2.12, "asymmetry": 0.44}}}, "structure": {"cell": {"a": 4.01, "c": 10.495}, "sites": [["Y", "2a", 0, 0, 0], ["Cr", "2c", 0, 0.5, 0.25], ["Mn", "2d", 0, 0.5, 0.75], ["Si", "4e", 0, 0, 0.3865]], "relaxed_in": "r²SCAN", "starting_structure": "a calculated one from the Alexandria database"}, "ground_state": {"method": "r²SCAN", "program": "dft", "energy_above_hull_meV_per_atom": 0, "magnetic_order": "ferrimagnetic"}, "notes_on_the_results": {"notes": ["By Löwdin's projections, Mn's d orbitals hold 5.64 electrons, and dxy + dx²−y² − (dxz + dyz)/2 − dz² is +0.05, with z along the axis of Vzz. These counts move charge from anions to cations, so they compare only between sites with like neighbours, and to about 0.03 electron. A positive imbalance makes Vzz more positive, but uneven p orbitals, which aren't counted, often outweigh it.", "At Y, Cr and Si, a coarser mesh of k-points may change the gradient by up to a quarter, or by 0.04 × 10²¹ V/m² where it is small."]}, "run_times": {"this_property": ["r²SCAN single point with electric field gradients (5 atoms, 4,800 k-points, spin-polarised): 30 s on 16 vCPUs (AMD EPYC).", "r²SCAN single point with electric field gradients (5 atoms, 2,304 k-points, spin-polarised): 2.1 min on 4 vCPUs (Intel Xeon).", "r²SCAN single point (5 atoms, 1,125 k-points, spin-polarised): 80 s on 4 vCPUs (Intel Xeon).", "Together these used 22 vCPU-minutes."]}}